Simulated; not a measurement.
{"formula": "MgCdO2", "space_group": "I-42d", "property": "infrared spectrum", "method": {"name": "r²SCAN, from the harmonic vibrations at Γ and the Born charges", "program": "dft", "known_error": "In our tests of r²SCAN on 200 measured infrared and Raman lines of 41 crystals, half of the frequencies were within 1.6% and nine in ten within 7%, soft ones worst, but no intensity was compared with a measurement."}, "notes": ["By symmetry, the optical modes are A1 + 3B1, seen in Raman spectra alone; 3B2 + 6E, seen in both Raman and infrared spectra; and 2A2, seen in neither.", "Only a few kinds of bond are examined in naming a mode's motion, so it may also stretch others.", "The lines are at their harmonic, transverse frequencies. Stability away from Γ wasn't calculated. Intensities are areas, averaged over directions and for a mole of the formula as it's written. A relative one has the largest as 100, and is null where symmetry forbids the line. Brackets give the direction of the field that is absorbed. Only the main shares of the kinetic energy are given.", "The remaining notes are on the crystal's structure and ground state.", "The gap of an oxide of Zn, Cd, In or tetravalent Sn in r²SCAN is often half the real one."], "caution": "The crystal's structure or ground state is in some doubt; see the notes after the results.", "values": {"infrared_active_lines": 9, "strongest_line_cm-1": 468, "its_intensity_km_per_mol": 688, "total_intensity_km_per_mol": 2014, "highest_polar_longitudinal_frequency_cm-1": 624, "lines": [{"frequency_cm-1": 102, "symmetry": "E (⊥ c)", "relative_intensity": 0, "raman_active": true, "kinetic_energy": "Cd 89%"}, {"frequency_cm-1": 120, "symmetry": "B1", "relative_intensity": null, "raman_active": true, "kinetic_energy": "Cd 93%"}, {"frequency_cm-1": 161, "symmetry": "B2 (∥ c)", "relative_intensity": 6, "raman_active": true, "kinetic_energy": "Mg 41%, Cd 31%, O 29%"}, {"frequency_cm-1": 222, "symmetry": "E (⊥ c)", "relative_intensity": 8, "raman_active": true, "kinetic_energy": "Mg 44%, O 29%, Cd 27%"}, {"frequency_cm-1": 323, "symmetry": "E (⊥ c)", "relative_intensity": 8, "raman_active": true, "kinetic_energy": "Mg 62%, O 29%"}, {"frequency_cm-1": 378, "symmetry": "B1", "relative_intensity": null, "raman_active": true, "kinetic_energy": "Mg 68%, O 26%"}, {"frequency_cm-1": 385, "symmetry": "E (⊥ c)", "relative_intensity": 41, "raman_active": true, "kinetic_energy": "O 90%"}, {"frequency_cm-1": 394, "symmetry": "B2 (∥ c)", "relative_intensity": 58, "raman_active": true, "kinetic_energy": "O 85%"}, {"frequency_cm-1": 463, "symmetry": "A2", "relative_intensity": null, "raman_active": false, "kinetic_energy": "O 100%"}, {"frequency_cm-1": 468, "symmetry": "E (⊥ c)", "relative_intensity": 100, "raman_active": true, "kinetic_energy": "O 58%, Mg 41%", "motion": "stretches Mg–O"}, {"frequency_cm-1": 478, "symmetry": "A1", "relative_intensity": null, "raman_active": true, "kinetic_energy": "O 100%"}, {"frequency_cm-1": 494, "symmetry": "B1", "relative_intensity": null, "raman_active": true, "kinetic_energy": "O 70%, Mg 29%", "motion": "stretches Mg–O"}, {"frequency_cm-1": 520, "symmetry": "A2", "relative_intensity": null, "raman_active": false, "kinetic_energy": "O 100%", "motion": "stretches Mg–O"}, {"frequency_cm-1": 537, "symmetry": "E (⊥ c)", "relative_intensity": 40, "raman_active": true, "kinetic_energy": "O 66%, Mg 33%", "motion": "stretches Mg–O"}, {"frequency_cm-1": 550, "symmetry": "B2 (∥ c)", "relative_intensity": 31, "raman_active": true, "kinetic_energy": "O 68%, Mg 32%", "motion": "stretches Mg–O"}]}, "structure": {"cell": {"a": 4.856, "c": 9.39}, "sites": [["Mg", "4a", 0, 0, 0], ["Cd", "4b", 0, 0, 0.5], ["O", "8d", 0.2089, 0.25, 0.125]], "relaxed_in": "r²SCAN", "starting_structure": "a calculated one from the Alexandria database"}, "ground_state": {"method": "r²SCAN", "program": "dft", "energy_above_hull_meV_per_atom": 111, "magnetic_order": "none"}, "notes_on_the_results": {"notes": ["The Born charges, as means over directions and each element's atoms, are 1.84 for Mg, 2.18 for Cd and −2.01 for O.", "The remaining notes are on the crystal's structure and ground state.", "Another structure of this formula, one from OQMD in space group R-3m, lies 53 meV per atom below the crystal."]}, "run_times": {"this_property": ["r²SCAN DFPT Γ-point phonons, permittivity and Born charges with their ground state (8 atoms, 128 k-points, further k-points of its own for the field's response): 21 s on 16 vCPUs (Intel Xeon)."]}}